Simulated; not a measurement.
{"formula": "ZrNBr", "space_group": "R-3m", "property": "lattice thermal conductivity", "of": {"temperature_K": 600}, "method": {"name": "the phonons' Boltzmann equation with three-phonon, four-phonon and isotope scattering, and wave-like tunnelling between branches, on forces from r²SCAN+rVV10", "program": "The DFT code, phono3py 4.13 and FourPhonon 1.3, with our own scripts for the force constants", "known_error": "In our test of r²SCAN+rVV10 near 300 K on 14 crystals of layers or chains, and none of molecules, it was typically a factor of 1.4 from the measured value, and mostly too high."}, "notes": ["The crystal is taken as perfectly ordered, and any mixing of its elements on one kind of site, as in a solid solution, would usually lower the conductivity, and greatly if their masses differ widely.", "The conductivity is a mean over directions, for the perfect lattice as it is at 0 K, whether or not that survives to this temperature.", "The force constants were fitted to the forces in 124 randomly displaced supercells, with Born charges found by perturbation theory with r²SCAN.", "Across weak bonds the value is the least sure: in three layered crystals, other random supercells moved it by 11 to 24%, and the ratio of the best direction to the worst by up to 37%.", "The strongest bonds set the cubic forces' share, which says little of a loosely held atom.", "The carriers' medians are weighted by the heat that each mode carries, and that of the free path needn't be the product of the other two. These medians follow whichever modes still carry the heat, so more scattering can raise them.", "The carriers' speed along a direction is only its part that way, and the figures that name no direction are of the mean.", "Branches are counted from the lowest at each wavevector.", "The phonons' mesh has 2,025 wavevectors, and a listed mode's share of the heat is that of all its equivalent wavevectors together. The modes nearest Γ also stand for the longer waves that the mesh misses, so their shares, and those of the lowest frequencies, depend on the mesh.", "Tunnelling between branches is in the conductivity, and is left out of the shares of the heat and of the medians.", "Wavevectors q are in the reciprocal axes of the conventional cell.", "The remaining notes are on the crystal's structure and ground state.", "The gap in r²SCAN+rVV10 is typically 20 to 30% too narrow, by our tests."], "caution": "Some of these results are doubtful; see the notes after them.", "values": {"conductivity_W_per_m_K": 6.3, "conductivity_by_axis_W_per_m_K": {"a": 9.1, "b": 9.1, "c": 0.89}, "isotopically_pure_conductivity_W_per_m_K": 6.4, "conductivity_in_100_nm_grains_W_per_m_K": 4.8, "conductivity_by_axis_within_one_100_nm_grain_W_per_m_K": {"a": 6.9, "b": 6.9, "c": 0.49}, "frequency_below_which_heat_is_carried_in_100_nm_grains_cm-1": {"50%": 90, "90%": 214}, "percent_of_heat_by_the_lowest_three_branches_in_100_nm_grains": 68, "lattice_thermal_diffusivity_mm2_per_s": 3.0, "isochoric_heat_capacity_MJ_per_m3_K": 2.09, "heat_carriers": {"median_free_path_nm": 24, "median_speed_km_per_s": 2.9, "median_lifetime_ps": 7.2, "percent_of_heat_capacity_that_carries_half_the_heat": 2.4}, "heat_carriers_along_the_best_direction": {"median_speed_km_per_s": 2.5, "median_lifetime_ps": 7.1, "percent_of_heat_capacity_that_carries_half_the_heat": 1.7}, "heat_carriers_along_the_worst_direction": {"median_speed_km_per_s": 1.6, "median_lifetime_ps": 37, "percent_of_heat_capacity_that_carries_half_the_heat": 0.05}, "frequency_below_which_heat_is_carried_cm-1": {"50%": 75, "90%": 182}, "percent_of_heat_by_frequency_cm-1": {"0 to 50": 36, "50 to 100": 31, "100 to 150": 20, "150 to 200": 6, "200 to 250": 2, "250 to 300": 1, "300 to 350": 0, "350 to 400": 0, "400 to 450": 1, "over 450": 4}, "percent_of_heat_by_branch": {"1": 23, "2": 23, "3": 28, "4": 5, "5": 3, "6": 1, "7 to 18": 15}, "modes_that_carry_the_most_heat": [{"branch": 3, "at": "q = (1/15, 0, 0)", "equivalent_wavevectors": 6, "frequency_cm-1": 39, "speed_km_per_s": 5.4, "lifetime_ps": 23, "percent_of_heat": 2.7}, {"branch": 3, "at": "q = (0, 1/15, 1/3)", "equivalent_wavevectors": 6, "frequency_cm-1": 40, "speed_km_per_s": 5.4, "lifetime_ps": 26, "percent_of_heat": 2.5}, {"branch": 3, "at": "q = (1/15, 0, 1/3)", "equivalent_wavevectors": 6, "frequency_cm-1": 40, "speed_km_per_s": 5.4, "lifetime_ps": 21, "percent_of_heat": 2.0}, {"branch": 3, "at": "q = (0, 1/15, 2/3)", "equivalent_wavevectors": 6, "frequency_cm-1": 41, "speed_km_per_s": 5.2, "lifetime_ps": 26, "percent_of_heat": 1.7}, {"branch": 3, "at": "q = (0, 0, 1/3)", "equivalent_wavevectors": 2, "frequency_cm-1": 11, "speed_km_per_s": 2.8, "lifetime_ps": 280, "percent_of_heat": 1.4}, {"branch": 3, "at": "q = (1/15, 0, 2/3)", "equivalent_wavevectors": 6, "frequency_cm-1": 40, "speed_km_per_s": 5.2, "lifetime_ps": 19, "percent_of_heat": 1.3}, {"branch": 3, "at": "q = (0, 1/15, 1)", "equivalent_wavevectors": 6, "frequency_cm-1": 42, "speed_km_per_s": 5.0, "lifetime_ps": 22, "percent_of_heat": 1.2}, {"branch": 2, "at": "q = (1/15, 0, 0)", "equivalent_wavevectors": 6, "frequency_cm-1": 21, "speed_km_per_s": 3.0, "lifetime_ps": 33, "percent_of_heat": 1.2}], "heat_capacity_weighted_anharmonic_linewidth_percent_of_frequency": 2.3, "cubic_forces_at_classical_thermal_displacements_percent_of_harmonic": 17, "four_phonon_percent_of_heat_carrying_phonons_scattering": 10, "tunnelling_percent_of_conductivity": 2}, "structure": {"cell": {"a": 3.641, "c": 29.342}, "sites": [["Zr", "6c", 0, 0, 0.1224], ["N", "6c", 0, 0, 0.1961], ["Br", "6c", 0, 0, 0.3884]], "relaxed_in": "r²SCAN+rVV10", "starting_structure": "a calculated one from the Materials Project"}, "ground_state": {"method": "r²SCAN+rVV10", "program": "dft", "energy_above_hull_meV_per_atom": 0, "magnetic_order": "none"}, "notes_on_the_results": {"notes": ["The conductivity would be 16% higher without four-phonon scattering, and 7% lower in the relaxation-time approximation.", "Our own correction for the longest sound waves, which phono3py's mesh samples poorly, gives 6% of the conductivity.", "The grains' walls are taken to scatter every phonon. The conductivity in grains includes 0.15 W/(m K) of tunnelling, which was calculated again with the walls' scattering added to the modes' widths. The values by axis within one grain include tunnelling.", "By the fitted force constants, the lowest optical mode at Γ is 86 cm⁻¹, moving the atoms mostly perpendicular to c, with 93% of its kinetic energy on Br; and the lowest mode of the waves that double the cell, at q = (0, 0, 3/2), is 15 cm⁻¹, moving the atoms mostly perpendicular to c, with 51% of its kinetic energy on Zr and 42% on Br. Under 40 cm⁻¹ the fit can be off by tens of cm⁻¹, and can hide a weak instability. A mode can be low because its atoms are heavy, so these shares needn't show which atom is held most loosely.", "A separate calculation of its harmonic spectrum, by frozen waves, found no imaginary mode at its own wavevectors."]}, "run_times": {"this_property": ["Drawing of randomly displaced supercells: 1 s on 4 vCPUs (Intel Xeon).", "r²SCAN+rVV10 single point, 84 runs: from 5 s (30 atoms, 12 k-points) to 15 s (30 atoms, 36 k-points) on 16 vCPUs (AMD EPYC), summing to 11 min.", "r²SCAN+rVV10 single point, 44 runs: from 10 s (18 atoms, 18 k-points) to 20 s (30 atoms, 10 k-points) on 4 vCPUs (AMD EPYC), summing to 10 min.", "r²SCAN DFPT permittivity and Born charges with their ground state (6 atoms, 169 k-points, further k-points of its own for the field's response): 21 s on 4 vCPUs (AMD EPYC).", "phono3py and FourPhonon, phonon Boltzmann transport with three-phonon scattering and randomly sampled four-phonon processes, after a fit of force constants to given forces (6 atoms, 2,025 three-phonon q-points): 3.5 min on 16 vCPUs (AMD EPYC).", "Together these used 4.7 vCPU-hours."]}}